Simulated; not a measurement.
{"formula": "BaSr2Al2Sn2", "space_group": "Immm", "property": "electric field gradients and quadrupole couplings", "method": {"name": "r²SCAN", "program": "dft", "known_error": "In our tests on 74 crystals, 83 quadrupole couplings of various elements lay typically 10% from the measured ones, and within 25% four times in five, though small ones can be far off."}, "notes": ["The gradients are for atoms at rest. Vzz is the tensor's principal value of largest size. A coupling is the size of eQVzz/h, for the isotope's tabulated quadrupole moment Q (Stone, IAEA, INDC(NDS)-0833, 2021).", "Spin–orbit coupling is left out, which can move the gradients at and beside Sn. In our tests it moved some heavy elements' by next to nothing, and Bi's in Bi₂Se₃ by over half."], "caution": "Some of these results are doubtful; see the notes after them.", "structure": {"cell": {"a": 4.537, "b": 5.131, "c": 19.993}, "sites": [["Ba", "2a", 0, 0, 0], ["Sr", "4j", 0.5, 0, 0.1829], ["Al", "4i", 0, 0, 0.4357], ["Sn", "4j", 0.5, 0, 0.3578]], "relaxed_in": "r²SCAN", "starting_structure": "a calculated one from the Open Quantum Materials Database"}, "values": {"sites": {"Ba": {"Vzz_1e21_V_per_m2": -4.55, "asymmetry": 0.69, "isotope": "137Ba", "quadrupole_coupling_size_MHz": 26.0, "highest_NQR_line_MHz": 14.0}, "Sr": {"Vzz_1e21_V_per_m2": 0.16, "asymmetry": 0.8, "isotope": "87Sr", "quadrupole_coupling_size_MHz": 1.17, "highest_NQR_line_MHz": 0.184}, "Al": {"Vzz_1e21_V_per_m2": -1.18, "asymmetry": 0.05, "Vzz_axis": "along c (towards a neighbouring Al)", "isotope": "27Al", "quadrupole_coupling_size_MHz": 4.18, "highest_NQR_line_MHz": 1.25}, "Sn": {"Vzz_1e21_V_per_m2": 5.24, "asymmetry": 0.73}}}, "ground_state": {"method": "r²SCAN", "program": "dft", "energy_above_hull_meV_per_atom": 0, "magnetic_order": "none"}, "notes_on_the_results": {"notes": ["By Löwdin's projections, Al's p orbital along the axis of Vzz holds 0.77 electrons, and the two across it 0.75 each on average. These counts move charge from anions to cations, so they compare only between sites with like neighbours, and to about 0.03 electron. In our tests an imbalance of under 0.2 electron followed the gradient poorly.", "At Ba, Sr and Sn, a coarser mesh of k-points may change the gradient by up to a quarter, or by 0.04 × 10²¹ V/m² where it is small."]}, "run_times": {"this_property": ["r²SCAN single point with electric field gradients, 2 runs (7 atoms): 11 s (784 k-points) and 13 s (1,728 k-points) on 16 vCPUs (AMD EPYC).", "r²SCAN single point (7 atoms, 384 k-points): 40 s on 4 vCPUs (AMD EPYC).", "Together these used 9.1 vCPU-minutes."]}}